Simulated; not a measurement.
{"formula": "BaZr2F10", "space_group": "C2/c", "property": "Raman spectrum", "method": {"name": "harmonic modes at Γ, from force constants, Born charges and Raman tensors by perturbation theory in r²SCAN, with Placzek's formula for a powder's areas at 532 nm and 300 K, off resonance", "program": "The DFT code, with our own scripts for the modes, their symmetries and their areas", "known_error": "In our tests on 40 insulators, half of 110 measured Raman lines were met within 1.4%, and nine in ten within 7%; the line of largest area was the one that is measured strongest in 8 of 10 crystals (whose spectra we took from memory), and no efficiency was set against a measured one."}, "notes": ["Strongest means of largest area. Widths aren't calculated, and a narrow line may stand taller.", "Only a few kinds of bond are examined in naming a mode's motion, so it may also stretch others.", "The remaining notes are on the crystal's structure and ground state.", "The gap of a halide in r²SCAN is typically 25 to 35% too narrow, by our tests."], "caution": "Some of these results are doubtful; see the notes after them.", "values": {"lines_allowed_by_symmetry": 39, "strongest_line_cm-1": 607, "strongest_line_percent_of_area": 34, "strongest_line_efficiency_1e-9_per_cm_per_sr": 33, "total_efficiency_1e-9_per_cm_per_sr": 97, "lines": [{"frequency_cm-1": 34, "symmetry": "Bg", "area_percent_of_strongest": null, "kinetic_energy_and_motion": "F 83%, Zr 16%"}, {"frequency_cm-1": 68, "symmetry": "Ag", "area_percent_of_strongest": 2, "kinetic_energy_and_motion": "Ba 71%, F 20%"}, {"frequency_cm-1": 72, "symmetry": "Bg", "area_percent_of_strongest": "<1", "kinetic_energy_and_motion": "Ba 61%, F 25%"}, {"frequency_cm-1": 81, "symmetry": "Bg", "area_percent_of_strongest": 5, "kinetic_energy_and_motion": "Ba 59%, F 40%"}, {"frequency_cm-1": 85, "symmetry": "Bg", "area_percent_of_strongest": "<1", "kinetic_energy_and_motion": "F 47%, Ba 36%, Zr 16%"}, {"frequency_cm-1": 87, "symmetry": "Ag", "area_percent_of_strongest": 9, "kinetic_energy_and_motion": "F 89%"}, {"frequency_cm-1": 94, "symmetry": "Bg", "area_percent_of_strongest": "<1", "kinetic_energy_and_motion": "F 73%"}, {"frequency_cm-1": 102, "symmetry": "Ag", "area_percent_of_strongest": 3, "kinetic_energy_and_motion": "F 85%"}, {"frequency_cm-1": 118, "symmetry": "Ag", "area_percent_of_strongest": "<1", "kinetic_energy_and_motion": "F 64%, Ba 20%, Zr 17%"}, {"frequency_cm-1": 119, "symmetry": "Bg", "area_percent_of_strongest": 2, "kinetic_energy_and_motion": "F 67%, Zr 25%"}, {"frequency_cm-1": 138, "symmetry": "Ag", "area_percent_of_strongest": 11, "kinetic_energy_and_motion": "F 96%"}, {"frequency_cm-1": 144, "symmetry": "Bg", "area_percent_of_strongest": 3, "kinetic_energy_and_motion": "F 84%"}, {"frequency_cm-1": 154, "symmetry": "Bg", "area_percent_of_strongest": 12, "kinetic_energy_and_motion": "F 84%"}, {"frequency_cm-1": 165, "symmetry": "Ag", "area_percent_of_strongest": 4, "kinetic_energy_and_motion": "F 84%"}, {"frequency_cm-1": 168, "symmetry": "Bg", "area_percent_of_strongest": 3, "kinetic_energy_and_motion": "F 64%, Zr 36%"}, {"frequency_cm-1": 173, "symmetry": "Ag", "area_percent_of_strongest": 12, "kinetic_energy_and_motion": "F 70%, Zr 30%"}, {"frequency_cm-1": 202, "symmetry": "Bg", "area_percent_of_strongest": "<1", "kinetic_energy_and_motion": "F 74%, Zr 25%"}, {"frequency_cm-1": 204, "symmetry": "Ag", "area_percent_of_strongest": 7, "kinetic_energy_and_motion": "F 70%, Zr 27%"}, {"frequency_cm-1": 210, "symmetry": "Bg", "area_percent_of_strongest": 12, "kinetic_energy_and_motion": "F 81%, Zr 16%"}, {"frequency_cm-1": 219, "symmetry": "Bg", "area_percent_of_strongest": 7, "kinetic_energy_and_motion": "F 83%, Zr 16%"}, {"frequency_cm-1": 256, "symmetry": "Ag", "area_percent_of_strongest": 1, "kinetic_energy_and_motion": "F 59%, Zr 41%"}, {"frequency_cm-1": 260, "symmetry": "Ag", "area_percent_of_strongest": 6, "kinetic_energy_and_motion": "F 82%, Zr 18%"}, {"frequency_cm-1": 273, "symmetry": "Bg", "area_percent_of_strongest": 3, "kinetic_energy_and_motion": "F 65%, Zr 35%"}, {"frequency_cm-1": 306, "symmetry": "Ag", "area_percent_of_strongest": 6, "kinetic_energy_and_motion": "F 78%, Zr 22%"}, {"frequency_cm-1": 309, "symmetry": "Bg", "area_percent_of_strongest": 3, "kinetic_energy_and_motion": "F 91%"}, {"frequency_cm-1": 327, "symmetry": "Ag", "area_percent_of_strongest": 2, "kinetic_energy_and_motion": "F 90%"}, {"frequency_cm-1": 343, "symmetry": "Ag", "area_percent_of_strongest": 13, "kinetic_energy_and_motion": "F 78%, Zr 22%"}, {"frequency_cm-1": 383, "symmetry": "Bg", "area_percent_of_strongest": "<1", "kinetic_energy_and_motion": "F 99%; stretches Zr–F"}, {"frequency_cm-1": 421, "symmetry": "Ag", "area_percent_of_strongest": 18, "kinetic_energy_and_motion": "F 100%; stretches Zr–F"}, {"frequency_cm-1": 422, "symmetry": "Bg", "area_percent_of_strongest": 5, "kinetic_energy_and_motion": "F 97%; stretches Zr–F"}, {"frequency_cm-1": 455, "symmetry": "Ag", "area_percent_of_strongest": 8, "kinetic_energy_and_motion": "F 88%; stretches Zr–F"}, {"frequency_cm-1": 458, "symmetry": "Bg", "area_percent_of_strongest": 2, "kinetic_energy_and_motion": "F 90%; stretches Zr–F"}, {"frequency_cm-1": 469, "symmetry": "Ag", "area_percent_of_strongest": 3, "kinetic_energy_and_motion": "F 86%; stretches Zr–F"}, {"frequency_cm-1": 474, "symmetry": "Bg", "area_percent_of_strongest": 11, "kinetic_energy_and_motion": "F 93%; stretches Zr–F"}, {"frequency_cm-1": 493, "symmetry": "Bg", "area_percent_of_strongest": "<1", "kinetic_energy_and_motion": "F 87%; stretches Zr–F"}, {"frequency_cm-1": 534, "symmetry": "Bg", "area_percent_of_strongest": 4, "kinetic_energy_and_motion": "F 80%, Zr 20%; stretches Zr–F"}, {"frequency_cm-1": 539, "symmetry": "Ag", "area_percent_of_strongest": 13, "kinetic_energy_and_motion": "F 76%, Zr 24%; stretches Zr–F"}, {"frequency_cm-1": 607, "symmetry": "Ag", "area_percent_of_strongest": 100, "kinetic_energy_and_motion": "F 85%; stretches Zr–F"}, {"frequency_cm-1": 609, "symmetry": "Bg", "area_percent_of_strongest": "<1", "kinetic_energy_and_motion": "F 93%; stretches Zr–F"}], "optical_modes_by_where_symmetry_allows_them": {"Raman": "18Ag + 21Bg", "infrared": "17Au + 19Bu"}, "mean_electronic_permittivity": 2.32}, "structure": {"cell": {"a": 6.074, "b": 15.644, "c": 8.779, "beta": 106.65}, "sites": [["Ba", "4e", 0, 0.0699, 0.25], ["Zr", "8f", 0.1874, 0.3447, 0.0972], ["F", "4e", 0, 0.2988, 0.25], ["F", "4e", 0, 0.7987, 0.25], ["F", "8f", 0.1121, 0.3602, 0.5636], ["F", "8f", 0.1487, 0.2068, 0.0701], ["F", "8f", 0.194, 0.0552, 1.0001], ["F", "8f", 0.2412, 0.4328, 0.2663]], "relaxed_in": "r²SCAN", "starting_structure": "a measured one from the Crystallography Open Database"}, "ground_state": {"method": "r²SCAN", "program": "dft", "energy_above_hull_meV_per_atom": 14, "magnetic_order": "none"}, "notes_on_the_results": {"notes": ["Its lines under 50 cm⁻¹ aren't counted among the strongest, in the shares or in the efficiencies. They lie close to the laser's own line, and their areas go nearly as the inverse square of an unsure frequency. As calculated, and in percent of the strongest line above 50 cm⁻¹, the area is 31 at 34 cm⁻¹.", "In the vibration at 607 cm⁻¹, with the largest move of an atom taken as 0.1 Å, the first-order changes of length include −0.02 to +0.12 Å for Zr–F (1.97 to 2.18 Å long, and changing most at 1.98) and −0.07 to −0.02 Å for Ba–F (2.69 to 2.95 Å long, and changing most at 2.69).", "For the three strongest lines above 50 cm⁻¹, the sites with at least 15% of the kinetic energy are: F6 (36%), F5 (30%) and F3 (18%) in the Ag line at 607 cm⁻¹; F4 (67%) in the Ag line at 421 cm⁻¹; F2 (44%), Zr (22%) and F6 (16%) in the Ag line at 343 cm⁻¹. An element's sites are numbered in the structure's order.", "In its harmonic spectrum, by frozen waves, a mode at Γ or on the zone's boundary is too soft, beside the calculation's noise, to be sure of its frequency or that it's real."]}, "run_times": {"this_property": ["r²SCAN DFPT Γ-point phonons, permittivity and Born charges with their ground state (26 atoms, 24 k-points, further k-points of its own for the field's response): 78 s on 16 vCPUs (AMD EPYC).", "r²SCAN DFPT Raman tensors and χ⁽²⁾ with their ground state (26 atoms, 18 k-points, further k-points of its own for the field's response): 67 s on 16 vCPUs (AMD EPYC).", "Together these used 39 vCPU-minutes."]}}